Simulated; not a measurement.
{"formula": "Ba3Zn6Si4TeO20", "space_group": "C2/m", "property": "surface energy and band edges", "of": {"face": "(0 1 0)", "terminations": ["Zn, with 2 O at 0.43 Å beneath it as cut", "Si2O4, with Zn2O2 at 1.03 Å beneath it as cut"]}, "method": {"name": "r²SCAN on a slab, with HSE06 for the band edges that are marked so", "program": "dft", "known_error": "In our tests on ten faces, ionisation energies were on average 0.4 eV off in HSE06 and 0.8 in r²SCAN, and up to 1.1 and 1.7 too low (MgO), and seven faces' affinities 0.3 and 0.4 eV off on average, and up to 0.9 and 1.2; the surface energy is untested."}, "notes": ["The band edges are the crystal's own, and leave out the face's states in the gap, which either side may hold.", "The cut isn't flat, but goes round some atoms.", "The slab's two sides differ, so its energy and stress are their means, and any pair of numbers is in the order of the terminations.", "The slab is bare and stoichiometric. A learned potential (PET-OMat) chose its cut and starting positions, from which r²SCAN relaxed it, with its middle held. A reconstruction may have been missed.", "The values leave out spin–orbit coupling.", "The remaining notes are on the crystal's structure and ground state.", "The gap in r²SCAN is typically 20 to 30% too narrow, by our tests."], "values": {"mean_surface_energy_J_per_m2": 1.24, "ionisation_energy_eV": [5.42, 6.86], "electron_affinity_eV": [1.96, 3.4], "ionisation_energy_hse06_eV": [6.29, 7.75], "electron_affinity_hse06_eV": [1.58, 3.04], "filled_surface_states_above_valence_top_eV": 0.13, "empty_surface_states_below_conduction_bottom_eV": 0.26, "mean_tensile_surface_stress_averaged_over_directions_N_per_m": 0.3, "outer_atoms_move_out_from_slab_middle_A": [{"Zn": -0.46}, {"O": {"least": 0.02, "greatest": 0.18}, "Si": -0.27}]}, "structure": {"cell": {"a": 15.968, "b": 11.499, "c": 5.139, "beta": 107.24}, "sites": [["Ba", "2a", 0, 0, 0], ["Ba", "4i", 0.2873, 0, 0.2514], ["Zn", "4h", 0, 0.3444, 0.5], ["Zn", "8j", 0.1435, 0.2798, 0.1717], ["Si", "8j", 0.1498, 0.131, 0.6575], ["Te", "2b", 0, 0.5, 0], ["O", "4i", 0.1101, 0, 0.5346], ["O", "4i", 0.4298, 0, 0.633], ["O", "8j", 0.0707, 0.3818, 0.8931], ["O", "8j", 0.09, 0.2258, 0.4488], ["O", "8j", 0.141, 0.1362, 0.9639], ["O", "8j", 0.2493, 0.3657, 0.3406]], "relaxed_in": "r²SCAN", "starting_structure": "a calculated one from the Materials Project", "slab": {"atoms": 102, "thickness_A": 17.2, "surface_cell": {"a": 5.14, "b": 15.26, "gamma": 91.5}}}, "ground_state": {"method": "r²SCAN", "program": "dft", "energy_above_hull_meV_per_atom": 0, "magnetic_order": "none"}, "notes_on_the_results": {"notes": ["The cut breaks 10.2 Ba–O (2.79 to 3.31 Å), 5.1 Zn–O (1.95 to 2.05 Å) and 2.6 Si–O (1.68 Å) bonds per nm², besides 2.6 Ba–O (3.49 Å) contacts, for the two new faces together.", "Another cut of this face gives 1.3 J/m², as the mean of its two sides."]}, "run_times": {"this_property": ["The learned potential PET-OMat, first guess at the structure, which DFT may not use (34 atoms): 18 s on 4 vCPUs (Intel Xeon).", "The learned potential PET-OMat, screening and relaxations of candidate slabs, 5 runs: from 1.9 min (at most 128 atoms, 1 face) to 20 min (at most 128 atoms, 13 faces) on 16 vCPUs (AMD EPYC), summing to 35 min.", "r²SCAN single point, 26 runs: from 17 s (68 atoms, 3 k-points, cell with vacuum) to 16 min (170 atoms, 36 k-points, cell with vacuum) on 16 vCPUs (Intel Xeon), summing to 80 min.", "r²SCAN single point (34 atoms, 32 k-points): 22 s on 4 vCPUs (Intel Xeon).", "r²SCAN relaxation in a fixed cell, 9 runs (cell with vacuum): from 48 s (68 atoms, 8 k-points, 5 steps) to 10 min (102 atoms, 32 k-points, 6 steps) on 16 vCPUs (Intel Xeon), summing to 22 min.", "r²SCAN single point with band energies, 4 runs (102 atoms, cell with vacuum): from 2.7 min (8 k-points, bands at 18 k-points) to 8.0 min (66 k-points, bands at 22 k-points) on 16 vCPUs (Intel Xeon), summing to 18 min.", "r²SCAN single point with band energies, 2 runs (34 atoms, bands at 1 k-point): 12 s (12 k-points) and 14 s (18 k-points) on 4 vCPUs (Intel Xeon).", "HSE06 single point with band energies (34 atoms, 12 k-points, bands at 1 k-point): 27 s on 16 vCPUs (AMD EPYC).", "HSE06 single point, 4 runs (68 atoms, cell with vacuum): from 1.7 min (3 k-points) to 8.3 min (12 k-points) on 16 vCPUs (Intel Xeon), summing to 15 min.", "Together these used 45 vCPU-hours.", "These runs were for 6 cuts of its faces together."]}}